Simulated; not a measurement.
{"formula": "NdPO4", "space_group": "P2_1/c", "property": "the elastic constants, and the bulk, shear and Young's moduli", "method": {"name": "small strains, starting from the crystal as relaxed in r²SCAN", "program": "our DFT code", "run_in": "r²SCAN", "as_run": ["Our DFT code strained the relaxed crystal, in r²SCAN."], "in_general": "The cell is strained slightly along each independent direction, its atoms are relaxed, and the elastic constants are read from the stresses, in the ground state's own method and magnetic order. The moduli are Hill's means for a dense polycrystal at 0 K. They say how a perfect crystal gives at first, and nothing of when it yields or breaks. Our DFT code, VASP or ABINIT gives the forces and stresses, and our own scripts fit the constants to them. Outside our DFT code they also relax the atoms, and they correct VASP's stress for its cutoff.", "caveats": ["Our PAW files hold the 4f electrons of Nd in the core, as those of a trivalent ion, so its 4f moments and levels are left out unless a method treats that shell by name."]}, "notes": ["Our DFT code strained the relaxed crystal, in r²SCAN."], "structure": {"cell": {"a": 6.412, "b": 6.985, "c": 8.151, "beta": 126.19}, "sites": [["Nd", "4e", 0.183, 0.1575, 0.2823], ["P", "4e", 0.3096, 0.6621, 0.1969], ["O", "4e", 0.1176, 0.6677, 0.6185], ["O", "4e", 0.1914, 0.505, 0.2507], ["O", "4e", 0.3357, 0.6043, 0.0275], ["O", "4e", 0.4133, 0.2123, 0.1249]], "relaxed_in": "r²SCAN", "starting_structure": "a measured one from the Crystallography Open Database"}, "values": {"bulk_modulus_in_GPa": 126, "shear_modulus_in_GPa": 62, "Young's_modulus_in_GPa": 160}, "notes_on_the_results": {"notes": ["Elastic constants in GPa (atoms relaxed under strains of about 1%, x along a and y in the plane of a and b): C₁₁ = 271, C₁₂ = 73.2, C₁₃ = 76.6, C₂₂ = 235, C₂₃ = 76.3, C₃₃ = 202, C₄₄ = 57.4, C₅₅ = 52.5, C₆₆ = 54.6, C₁₅ = −0.6, C₂₅ = −19.2, C₃₅ = −15.8, C₄₆ = −14.5.", "A polycrystal, by Hill's mean: bulk modulus 126 GPa, shear modulus 62.3 GPa, Young's modulus 160 GPa, Poisson's ratio 0.29."]}, "run_times": {"this_calculation": ["Our DFT code, r²SCAN relaxation in a fixed cell for the elastic constants, 9 runs (24 atoms, 72 k-points): from 15 s (3 steps) to 47 s (6 steps) on 16 vCPUs, summing to 5.3 min."]}}